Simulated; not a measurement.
{"formula": "C3H5NO", "space_group": "P2_1/c", "property": "refractive index and optical absorption", "method": {"name": "r²SCAN+rVV10 by independent particles, moved to HSE06's gap, without excitons, local fields, phonons or spin–orbit coupling", "program": "dft", "known_error": "In our tests on three crystals of molecules or rare-gas atoms the refractive index was 6 to 9% too high, partly because their relaxed cells are denser than the measured ones."}, "notes": ["Local fields, which are strong in a molecule or a molecular ion, would lower the index most along its bonds, and can halve the birefringence, though they hardly changed a carbonate's.", "The onsets rest on HSE06's gap, which is too narrow in such crystals, and leave out excitons, which lower a real edge and so take back much of that error, or reverse it. In our two tests, that gap lay 0.3 and 0.4 eV above the measured edge of absorption.", "Coordinates of k are in the reciprocal axes of the conventional cell.", "The remaining notes are on the crystal's structure and ground state.", "In a crystal of molecules, the gap in r²SCAN+rVV10 was typically 35 to 45% narrower than by G₀W₀ in our tests."], "caution": "The crystal's structure or ground state is in some doubt; see the notes after the results.", "values": {"refractive_index_at_long_wavelengths": 1.63, "electronic_permittivity": 2.64, "refractive_index_at_589_nm": 1.65, "refractive_index_at_589_nm_by_polarisation": {"at 18° from a": 1.52, "along b": 1.71, "at 14° from c": 1.73}, "birefringence_at_long_wavelengths": 0.192, "birefringence_at_589_nm": 0.206, "abbe_number": 31, "onset_of_direct_absorption_at_1_per_μm_eV": 5.31, "onset_above_band_gap_eV": 0.08, "onset_of_direct_absorption_at_10_per_μm_eV": 5.49, "direct_absorption_at_589_nm_per_μm": 0, "efficiency_of_an_ideal_solar_cell_0.5_μm_thick_by_direct_absorption_percent": 0.0}, "structure": {"cell": {"a": 8.14, "b": 5.559, "c": 9.705, "beta": 122.32}, "sites": [["C", "4e", 0.1409, 0.1566, 0.3809], ["C", "4e", 0.2135, 0.5151, 0.9937], ["C", "4e", 0.3258, 0.7187, 0.9867], ["H", "4e", 0.0578, 0.1948, 0.8851], ["H", "4e", 0.1641, 0.1527, 0.2807], ["H", "4e", 0.1939, 0.512, 0.096], ["H", "4e", 0.3776, 0.6509, 0.7045], ["H", "4e", 0.4826, 0.4872, 0.6146], ["O", "4e", 0.3475, 0.7524, 0.3698], ["N", "4e", 0.4011, 0.629, 0.6123]], "relaxed_in": "r²SCAN+rVV10", "starting_structure": "a measured one from the Crystallography Open Database"}, "ground_state": {"method": "r²SCAN+rVV10", "program": "dft", "energy_above_hull_meV_per_atom": 173, "magnetic_order": "none"}, "notes_on_the_results": {"notes": ["Every transition is moved up by 1.22 eV, which makes the least direct gap 5.29 eV, as in HSE06. The band gap in HSE06 is 5.23 eV, and without phonons nothing is absorbed between the two.", "The transition across r²SCAN+rVV10's least direct gap, at a point near k = (0, 0.34, 0), is weak: its Kane energy 2|p|²/m is 0.06 eV, as a mean over polarisations. The first transition at that point whose mean Kane energy is 1 eV or more lies 0.42 eV higher.", "Some polarisation reaches 1 per μm at 5.29 eV, and at 5.38 eV all of them do, a spread of 0.09 eV. The first polarisation lies along b and the last at 10° from a, 90° apart.", "Up to 12 eV, the mean ε₂, smoothed by 0.1 eV, has peaks of 4.7 at 5.8 eV and 2.1 at 9.1 eV.", "The remaining notes are on the crystal's structure and ground state.", "Its volume ends 7% smaller than in the measured structure from which it began. The calculation leaves out thermal and zero-point expansion.", "Another structure of this formula, a measured one (COD 4500780) in space group P-1, made of separate C₆H₁₀O₂N₂ molecules, lies 58 meV per atom below the crystal."]}, "run_times": {"this_property": ["HSE06 single point with band energies (40 atoms, 18 k-points, bands at 8 k-points): 11 s on 16 vCPUs (AMD EPYC).", "r²SCAN+rVV10 single point with independent-particle optics (40 atoms, 48 k-points, 149 bands, k·p interpolation between the k-points): 32 s on 16 vCPUs (Intel Xeon).", "r²SCAN+rVV10 single point with independent-particle optics (40 atoms, 48 k-points, 1 k-point for the optics, 60 empty bands): 10 s on 16 vCPUs (AMD EPYC).", "Together these used 14 vCPU-minutes."]}}